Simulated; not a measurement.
{"formula": "Sc5Si3", "space_group": "P6_3/mcm", "property": "relaxed structure and ground state", "method": {"name": "PBE0", "program": "dft", "in_general": "The crystal is relaxed with density functional theory in a plane-wave PAW code, using PBE0, a hybrid functional with a quarter of exact exchange, with spin. DFT starts from a learned potential's guess (PET-MAD or PET-OMat) where that lies near the starting structure, and from the starting structure too where the guess goes far. A few collinear magnetic orders are tried wherever a moment survives, and the relaxation keeps the starting symmetry unless such an order lowers it. All this is at 0 K, for perfectly ordered crystals, without zero-point energy, spin–orbit coupling, a Hubbard U or long-range dispersion forces. Here r²SCAN relaxes each crystal first and searches its magnetic orders. PBE0 then relaxes it again on a coarser k-mesh, and its energy is corrected to the usual mesh by the change that r²SCAN shows between the two. In HSE06, where we tested it, that leaves an error of about 2 meV per atom in an insulator, and up to 20 in a metal. Where both functionals give a crystal no moments and a gap of over 0.15 eV, and r²SCAN shows that the coarser mesh displaces its structure, that is corrected in the same way."}, "notes": ["PBE0 began from r²SCAN's result, and ran on a coarser k-mesh. Its energy is corrected to the usual mesh by the change that r²SCAN shows between the two, which in a metal leaves it uncertain by 5 to 20 meV per atom."], "values": {"volume_Å3_per_atom": 19.47, "density_g_per_cm3": 3.29, "formation_energy_eV_per_atom": -0.827, "band_gap_eV": 0.0, "magnetic_order": "none"}, "structure": {"cell": {"a": 7.865, "c": 5.815}, "sites": [["Sc", "4d", "1/3", "2/3", 0], ["Sc", "6g", 0.2407, 0, 0.25], ["Si", "6g", 0.6055, 0, 0.25]], "relaxed_in": "PBE0", "starting_structure": "a calculated one from the Materials Project", "before_relaxation": {"space_group": "P6_3/mcm", "cell": {"a": 7.895, "c": 5.845}, "sites": [["Sc", "4d", "1/3", "2/3", 0], ["Sc", "6g", 0.2415, 0, 0.25], ["Si", "6g", 0.6053, 0, 0.25]]}}, "notes_on_the_results": {"notes": ["Relaxed Sc₅Si₃: space group P6_3/mcm, 16 atoms in the primitive cell, 19.47 Å³ per atom, 3.29 g/cm³", "Neighbours: Sc1 has 6 Si at 2.82 Å and 8 Sc (2 at 2.91 and 6 at 3.38 Å). Sc2 has 5 Si (2 at 2.71, 1 at 2.87 and 2 at 3.15 Å) and 10 Sc (2 at 3.28, 4 at 3.38 and 4 at 3.47 Å). Si has 9 Sc at 2.71 to 3.15 Å. The shortest Si–Si distance is 3.35 Å.", "Formation energy: −0.827 eV per atom, from hcp Sc (space group P6_3/mmc, ferromagnetic in the lowest state that our search found in PBE0, unlike the real metal) and Si (space group Fd-3m).", "Magnetism: no moments. No lower state with moments came from a search in r²SCAN.", "r²SCAN had relaxed the crystal to 19.65 Å³ per atom.", "Band gap (PBE0): none, so it is a metal."]}, "run_times": {"this_calculation": ["r²SCAN single point, 8 runs (16 atoms): from 6 s (80 k-points) to 27 s (150 k-points, spin-polarised, light settings) on 4 vCPUs (AMD EPYC), summing to 1.9 min.", "r²SCAN single point, 7 runs: from 8 s (16 atoms, 441 k-points) to 37 s (32 atoms, 108 k-points, spin-polarised, light settings) on 16 vCPUs (AMD EPYC), summing to 2.0 min.", "r²SCAN relaxation (16 atoms, 175 k-points, 3 steps): 6 s on 16 vCPUs (AMD EPYC).", "PBE0 relaxation (16 atoms, 80 k-points, 5 steps): 6.2 min on 16 vCPUs (AMD EPYC).", "Together these used 2.3 vCPU-hours."]}}